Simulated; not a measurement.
{"formula": "ZrOS", "space_group": "P2_13", "property": "band gap", "method": {"name": "HSE06, without phonons or spin–orbit coupling, but for the values that name the coupling", "program": "dft", "known_error": "In our tests on 150 semiconductors to which it gave 1 to 4 eV, HSE06 missed the measured gap by 0.3 eV on average, and was up to about 1 eV too narrow in ionic ones."}, "notes": ["HSE06's band edges were sought on its k-mesh, at points where the ground state's bands lie at or near their edges, and where its own levels pointed to a narrower gap. So a place that symmetry doesn't fix is usually taken from those bands, and is only rough.", "Coordinates of k are in the reciprocal axes of the conventional cell."], "structure": {"cell": {"a": 5.723}, "sites": [["Zr", "4a", 0.3212, 0.3212, 0.3212], ["O", "4a", 0.905, 0.905, 0.905], ["S", "4a", 0.5821, 0.5821, 0.5821]], "relaxed_in": "r²SCAN", "starting_structure": "a measured one from the Crystallography Open Database"}, "values": {"band_gap_eV": 3.54, "gap_type": "indirect", "valence_top_at": "Γ", "conduction_bottom_at": "near k = (0.4, 0.4, 0.4)", "least_direct_gap_eV": 4.24, "least_direct_gap_at": "near k = (0.4, 0.4, 0.4)", "band_gap_with_spin_orbit_eV": 3.5}, "ground_state": {"method": "r²SCAN", "program": "dft", "energy_above_hull_meV_per_atom": 0, "band_gap_eV": 2.84, "magnetic_order": "none"}, "notes_on_the_results": {"notes": ["The gap with spin–orbit coupling is HSE06's, less the 0.04 eV that the coupling takes from the gap in r²SCAN on this structure.", "The remaining notes are on the crystal's structure and ground state.", "An estimate puts this formula's other structure higher. It rests on a stored DFT result in the DFT code's r²SCAN+rVV10, shifted by a fit to the scale of the DFT code's r²SCAN. Only the shift depends on a structure that a learned potential relaxed."]}, "run_times": {"this_property": ["HSE06 single point with band energies (12 atoms, 54 k-points, bands at 3 k-points): 33 s on 16 vCPUs (Intel Xeon).", "r²SCAN+SOC single point with band energies (12 atoms, 54 k-points, with a search for the band edges): 86 s on 16 vCPUs (Intel Xeon).", "Together these used 32 vCPU-minutes.", "Of these, the runs added for a study of the band edges with spin–orbit coupling used 23 vCPU-minutes."]}}